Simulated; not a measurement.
{"what": "The passage of one Li atom through monolayer 1T-PtSe₂ with no defect.", "series": ["Metals through monolayer 1T-PtSe₂ with no defect (the metal changes)", "Li through openings in monolayer 1T-PtSe₂ (the opening changes)", "Li through sheets with no defect (the sheet changes)"], "method": "Plane-wave PAW DFT in our DFT code, with a smooth cutoff about 570 eV, Gaussian smearing of 0.01 eV, a dipole correction and a search for lower electronic states at each minimum and top. Structures, and every value that names no other method, are from r²SCAN+rVV10 on Γ alone, at its own lattice constant. The values of HSE06+rVV10, rev-vdW-DF2, RPBE are single points at those structures, and not their own minima or saddles. HSE06's rVV10 has our DFT code's own fitted damping. RPBE has no dispersion. Each value under energies includes the change that r²SCAN+rVV10 gave on a Γ-centred 3×3 k-mesh. The periodic cell is neutral, with one guest, and the sheet free-standing, with no substrate, metal film or field. Energies are static, with no zero-point or thermal terms, and with collinear spin and no spin–orbit coupling.", "search": "The learned potential PET-MAD-S 1.6 proposed the structures: it dropped the atom on up to ten spots of each face (or of one, where they're alike) and put it at 16 random places in the sheet, all within 2.4 Å of the cell's middle, and relaxed 8 ways through, of which 1 had its minima relaxed in DFT. The minima and tops given here were then relaxed in r²SCAN+rVV10, with every atom free and the cell fixed, the tops by a climbing elastic band. The atom was also dropped on any of the usual sites that those lacked in r²SCAN+rVV10 itself. The path is the lowest over all those hops, which may be joined through copies by symmetry. Hops that looked far lower than the highest weren't climbed. No path was tried on which the atom stays behind in place of one of the sheet's, so a lower route may exist. The landings and the path were chosen on the coarser k-mesh. In choosing the deepest minimum, one more within 0.15 eV of the lowest was also compared on the finer one.", "lab_check": "The barriers are unchecked, as we found no measured one for a metal's passage through a known opening. Against related measurements, mostly on supported sheets or bulk crystals, r²SCAN+rVV10 missed two of our marks. Taking a top under the free atom's energy plus 0.3 eV as passable, it gave 4 of 5 reported outcomes (3 of them inferred with DFT's help), but not the only one that was blocked, Au at bilayer silica. For K on graphene it gave a binding 46% (0.46 eV) stronger, and a height just over 7% lower, than those on graphite, against marks of 25% and 7%. It met our marks on 6 bond lengths in graphene's holes (1.2% off on average; 4 are EXAFS fits of N-doped carbon powders) and on adatoms' sites and magnetism (5 of 6 right, but not Co's site).", "known_errors": "The search can miss a lower path or minimum. A second one, with other random starts and twice the effort, moved 5 of 58 random cases' barriers by over 0.1 eV: one down by 0.4 eV (53%), and four up by 8 to 14%. Another learned potential led DFT to a barrier over 0.1 eV lower in 2 of 27 (by 4 to 5%), and to such a deeper minimum in 1 of 28 (by 7% of its binding). Cells about twice as large moved 10 barriers by 0.05 eV on average (1.5% of their mean, but 45% of the smallest), and their binding energies by up to 7%, though the cases that depend most on the k-mesh weren't among them. In 4 cases VASP, on the same structures, differed by up to 0.02 eV in the barrier (at most 8%) and up to 0.13 eV in the binding energy (29% of that one).", "definitions": "A minimum counts if the guest has pulled none of the sheet's atoms from its place, or else only where no other was found. A landing is the lowest such one that an atom dropped from that side relaxed into, which can lie within the sheet, or at which the proposed paths stopped at over 1.8 Å from the middle on that side, if the way from there has the same top. A barrier is the path's top over that landing, so it leaves out the energy to get away again afterwards. The binding energy is the free atom's and the empty sheet's, less that of the deepest minimum that counts, which needn't lie on the path. A height is over the sheet's middle plane, as that lies about the atom. The solid metal is bcc Li.", "empty_sheet": {"cell": "Pt16Se32", "unstrained_lattice_constant_A": 3.684, "faces_are_alike": true, "widest_straight_channel_radius_to_the_nuclei_A": 1.22, "cell_moment_muB": {"r²SCAN+rVV10": 0.0, "HSE06+rVV10": 0.0, "rev-vdW-DF2": 0.0, "RPBE": 0.0}, "highest_filled_and_lowest_empty_level_from_the_upper_vacuum_eV": {"r²SCAN+rVV10": [-5.87, -4.3], "HSE06+rVV10": [-6.06, -4.14]}}, "free_atom_moment_muB": {"r²SCAN+rVV10": 1.0, "HSE06+rVV10": 1.0, "rev-vdW-DF2": 1.0, "RPBE": 1.0}, "energies": {"barrier_from_above_eV": {"r²SCAN+rVV10": 1.87, "HSE06+rVV10": 1.81, "rev-vdW-DF2": 1.72, "RPBE": 1.61}, "binding_energy_eV": {"r²SCAN+rVV10": 2.09, "HSE06+rVV10": 2.0, "rev-vdW-DF2": 2.01, "RPBE": 1.71}, "top_over_the_free_atom_eV": {"r²SCAN+rVV10": -0.22, "HSE06+rVV10": -0.19, "rev-vdW-DF2": -0.29, "RPBE": -0.1}, "deepest_minimum_over_the_solid_metal_eV": {"r²SCAN+rVV10": -0.47}, "top_over_the_solid_metal_eV": {"r²SCAN+rVV10": 1.4}}, "agreement": {"barrier_from_above": "The 4 functionals span 0.26 eV (14% of r²SCAN+rVV10's value), and agree on the sign.", "binding_energy": "The 4 functionals span 0.38 eV (18% of r²SCAN+rVV10's value), and agree on the sign.", "top_over_the_free_atom": "The 4 functionals span 0.19 eV (86% of r²SCAN+rVV10's value), and agree on the sign."}, "rates": {"about": "log₁₀ of the passages a second of an atom at the upper landing, by Arrhenius's law with an assumed, and not calculated, attempt frequency of 10¹³ per second. It leaves out getting away on the far side, and the atom's leaving by easier ways.", "at_100_C": {"r²SCAN+rVV10": -12.3, "HSE06+rVV10": -11.4, "rev-vdW-DF2": -10.2, "RPBE": -8.7, "spread_in_decades": 3.5}, "at_400_C": {"r²SCAN+rVV10": -1.0, "HSE06+rVV10": -0.6, "rev-vdW-DF2": 0.1, "RPBE": 0.9, "spread_in_decades": 1.9}}, "landing_from_above": {"height_A": 2.76, "nearest_neighbours_A": {"Se": [2.55, 2.56, 2.57], "Pt": [2.78]}, "guest_hirshfeld_moment_muB": 0.04, "guest_bader_charge_e": 0.9, "largest_move_of_a_sheet_atom_A": 0.03, "cell_moment_muB": {"r²SCAN+rVV10": 1.0, "HSE06+rVV10": 1.0, "rev-vdW-DF2": 1.0, "RPBE": 1.0}, "about_the_moments": "On the finer k-mesh r²SCAN+rVV10 gives the cell 0.15 μB, so these moments, and the splitting of any levels, come partly from the coarser one.", "highest_filled_and_lowest_empty_level_from_the_upper_vacuum_eV": {"r²SCAN+rVV10": [-4.11, -3.99], "HSE06+rVV10": [-4.19, -3.88]}}, "top_of_the_path": {"height_A": 0.24, "nearest_neighbours_A": {"Se": [2.17, 2.53, 2.53], "Pt": [2.18, 2.44, 2.44]}, "guest_hirshfeld_moment_muB": 0.03, "guest_bader_charge_e": 0.84, "sheet_bonds_opened": ["Pt–Se from 2.51 to 4.17 Å"], "largest_move_of_a_sheet_atom_A": 1.22, "cell_moment_muB": {"r²SCAN+rVV10": 1.0, "HSE06+rVV10": 1.0, "rev-vdW-DF2": 1.0, "RPBE": 1.0}, "highest_filled_and_lowest_empty_level_from_the_upper_vacuum_eV": {"r²SCAN+rVV10": [-5.48, -5.0], "HSE06+rVV10": [-5.75, -4.89]}, "energy_of_bending_the_sheet_alone_eV": 2.43}, "path": {"about": "From above to below, in r²SCAN+rVV10, without the finer mesh. Energies count from the landing from above, and the images' include the smearing's entropy.", "steps": [{"minimum_eV": 0.0, "height_A": 2.76, "nearest_neighbours_A": {"Se": [2.55, 2.56, 2.57], "Pt": [2.78]}}, {"hop": "climbed", "top_eV": 1.8, "images_height_A": [2.76, 2.43, 1.95, 1.14, 0.24, -0.46, -1.09, -1.97, -2.87], "images_eV": [0.0, 0.17, 0.71, 1.48, 1.8, 1.6, 0.97, 0.36, 0.0], "images_cell_moment_muB": [1.0, 1.0, 1.0, 1.0, 1.0, 1.0, 1.0, 1.0, 1.0]}, {"minimum_eV": 0.0, "height_A": -2.87, "nearest_neighbours_A": {"Se": [2.58, 2.58, 2.58]}}, {"hop": "not climbed, as it looked far lower than the highest"}, {"minimum_eV": 0.0, "height_A": -2.76, "nearest_neighbours_A": {"Se": [2.55, 2.56, 2.57], "Pt": [2.78]}}]}, "structures": {"about": "Cartesian positions in Å, from r²SCAN+rVV10, of the guest and of 24 of the sheet's atoms about its way.", "cell": [[14.737, 0.0, 0.0], [-7.368, 12.763, 0.0], [0.0, 0.0, 17.0]], "empty": ["Pt -0.92 1.60 0.00", "Se 0.92 0.53 1.33", "Se -0.92 -0.53 -1.33", "Pt -2.76 4.79 0.00", "Se -0.92 3.72 1.33", "Se -2.76 2.66 -1.33", "Pt 0.92 -1.60 0.00", "Se 2.76 -2.66 1.33", "Se 0.92 -3.72 -1.33", "Pt 2.76 1.60 0.00", "Se 4.61 0.53 1.33", "Se 2.76 -0.53 -1.32", "Pt 0.92 4.79 0.00", "Se 2.76 3.72 1.33", "Se 0.92 2.66 -1.33", "Pt 4.61 -1.60 0.00", "Se 4.61 2.66 -1.33", "Pt -4.61 1.60 0.00", "Se -2.76 0.53 1.33", "Se -4.61 -0.53 -1.33", "Pt -0.92 -4.79 0.00", "Pt -2.76 -1.60 0.00", "Se -0.92 -2.66 1.33", "Se -2.76 -3.72 -1.33"], "landing_from_above": ["Li -0.93 1.58 2.77", "Pt -0.92 1.59 -0.01", "Se 0.92 0.52 1.35", "Se -0.92 -0.54 -1.32", "Pt -2.78 4.79 0.01", "Se -0.93 3.73 1.35", "Se -2.77 2.66 -1.32", "Pt 0.92 -1.62 0.01", "Se 2.77 -2.67 1.33", "Se 0.93 -3.71 -1.34", "Pt 2.78 1.61 0.01", "Se 4.62 0.54 1.33", "Se 2.76 -0.53 -1.31", "Pt 0.94 4.79 0.01", "Se 2.77 3.73 1.34", "Se 0.92 2.66 -1.31", "Pt 4.61 -1.60 0.01", "Se 4.61 2.66 -1.35", "Pt -4.62 1.62 0.01", "Se -2.77 0.52 1.36", "Se -4.60 -0.53 -1.31", "Pt -0.92 -4.77 -0.02", "Pt -2.75 -1.62 0.01", "Se -0.92 -2.67 1.35", "Se -2.77 -3.72 -1.34"], "top_of_the_path": ["Li 0.57 0.74 0.39", "Pt -1.23 1.78 -0.27", "Se 1.76 0.04 2.06", "Se -0.88 -0.52 -1.27", "Pt -2.84 4.83 -0.14", "Se -1.04 3.73 1.22", "Se -3.10 2.85 -1.65", "Pt 1.02 -1.66 0.21", "Se 2.87 -2.78 1.41", "Se 0.88 -3.65 -1.30", "Pt 2.86 1.54 0.21", "Se 4.76 0.49 1.41", "Se 2.80 -0.55 -1.16", "Pt 0.90 4.77 0.01", "Se 2.75 3.74 1.40", "Se 0.93 2.61 -1.27", "Pt 4.67 -1.63 0.07", "Se 4.52 2.66 -1.30", "Pt -4.68 1.64 -0.14", "Se -2.83 0.63 1.22", "Se -4.60 -0.54 -1.38", "Pt -0.94 -4.76 0.01", "Pt -2.76 -1.57 0.01", "Se -0.94 -2.66 1.40", "Se -2.77 -3.70 -1.30"]}, "run_times": ["relaxation with r²SCAN+rVV10 in our DFT code (3 atoms): 9 s on 8 vCPUs (AMD EPYC).", "starting structures, relaxed by the learned potential PET-MAD-S 1.6 (48 atoms): 30 s on 4 vCPUs (AMD EPYC).", "r²SCAN+rVV10 relaxations in our DFT code, with searches for lower electronic states, 6 runs (48 to 49 atoms): 60 to 349 s each on 16 vCPUs (AMD EPYC).", "a search for resting places and paths, by the learned potential PET-MAD-S 1.6 (49 atoms): 359 s on 8 vCPUs (AMD EPYC).", "r²SCAN+rVV10 climbing elastic band in our DFT code, with a search for lower electronic states at its top (49 atoms): 1,203 s on 16 vCPUs (AMD EPYC).", "single points in our DFT code, with searches for lower electronic states, by r²SCAN+rVV10, rev-vdW-DF2, RPBE, 5 runs (1 to 49 atoms): 57 to 879 s each on 16 vCPUs (AMD EPYC, AMD EPYC 9755).", "HSE06+rVV10 single point in our DFT code, started from r²SCAN+rVV10's, with searches for lower electronic states, 2 runs (49 atoms): 38 to 57 s each on one H200.", "single points in our DFT code, with searches for lower electronic states, by r²SCAN+rVV10 (48 atoms): 204 s on 16 vCPUs (AMD EPYC).", "HSE06+rVV10 single point in our DFT code, started from r²SCAN+rVV10's, with searches for lower electronic states, 2 runs (1 to 48 atoms): 13 to 31 s each on one H100.", "r²SCAN+rVV10 relaxation of the solid metal in our DFT code (1 atoms): 12 s on 8 vCPUs (AMD EPYC)."]}